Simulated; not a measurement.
{"formula": "Zr2Ti5Co2Zn", "space_group": "P4/mbm", "property": "relaxed structure and formation energy", "method": {"name": "r²SCAN", "program": "dft", "known_error": "On magnetic metals in our tests, it missed measured formation enthalpies by 0.08 eV per atom and volumes by 2% on average. Its competing phases and elements may have used any of our builds. Put on one zero, their energies agreed within 0.13 meV per atom in nine of ten, but about one magnetic run in fifty ended in another state."}, "notes": ["A learned potential took the relaxation's first steps, and DFT finished it. No distortion of lower symmetry was looked for, except any that an order of spins or orbitals brings, so the crystal may be unstable against one.", "The hull is built from a list of measured and predicted phases of these elements, in the same method. Most of those were relaxed by a learned potential and then loosely by DFT, which in a few left the potential's cell as it was.", "In our tests the cohesive energies of 22 transition metals missed by 0.4 eV per atom on average, and a compound carries its elements' errors in proportion.", "The states at the Fermi level are averaged over about 0.1 eV.", "A label such as Ti1 counts that element's sites, in the structure's order.", "Our list of phases has no other structure of this formula, so none was compared.", "r²SCAN puts the magnetic metals Cr, Fe and Co too low in energy beside many of their compounds, so one that has been made can seem unstable, most of all where that element is among its competing phases. In our tests, the formation energies of CoSb, Co₂P, Zr₂Co, HfCo₂, FeGe, FeSi and Cr₃Si lay about 0.1 to 0.2 eV per atom above measured ones, but those of Pt's alloys with Cr or Fe (CrPt₃, FePt, FePt₃ and Fe₃Pt) lay about as far below."], "caution": "Some of these results are doubtful; see the notes after them.", "structure": {"cell": {"a": 10.412, "c": 3.071}, "sites": [["Zr", "4g", 0.1762, 0.6762, 0], ["Ti", "2c", 0, 0.5, 0.5], ["Ti", "8j", 0.0608, 0.2068, 0.5], ["Co", "4g", 0.372, 0.872, 0], ["Zn", "2a", 0, 0, 0]], "relaxed_in": "r²SCAN", "before_relaxation": {"source": "a calculated one from the Alexandria database", "space_group": "P4/mbm", "cell": {"a": 10.423, "c": 3.096}, "sites": [["Zr", "4g", 0.1764, 0.6764, 0], ["Ti", "2c", 0, 0.5, 0.5], ["Ti", "8j", 0.0606, 0.2065, 0.5], ["Co", "4g", 0.3728, 0.8728, 0], ["Zn", "2a", 0, 0, 0]]}}, "values": {"formation_energy_eV_per_atom": -0.178, "energy_above_hull_meV_per_atom": 50, "cohesive_energy_eV_per_atom": 4.75, "band_gap_eV": 0.0, "states_at_fermi_level_per_eV_per_atom": 1.06, "unenhanced_sommerfeld_coefficient_mJ_per_K2_per_mol_of_atoms": 2.5, "density_g_per_cm3": 6.03, "volume_Å3_per_atom": 16.65, "magnetic_order": "ferrimagnetic", "kind_of_order_is_decided_in_this_method": false, "net_moment_μB_per_formula_unit": 0.63, "dimensions_of_bonding": 3, "is_polar": false, "nearest_neighbours_Å": {"Ti–Co": 2.41, "Ti–Zn": 2.72, "Zr–Co": 2.88}, "neighbours": {"Zr": "3 Co (1 at 2.88 and 2 at 3.21 Å), 10 Ti (2 at 3.02, 4 at 3.15 and 4 at 3.16 Å) and 2 Zr at 3.07 Å", "Ti1": "4 Co at 2.43 Å, 4 Zr at 3.02 Å and 6 Ti (2 at 3.07 and 4 at 3.12 Å)", "Ti2": "2 Co at 2.41 Å (79° apart), 2 Zn at 2.72 Å, 5 Ti (2 at 3.07, 1 at 3.12 and 2 at 3.17 Å) and 4 Zr (2 at 3.15 and 2 at 3.16 Å)", "Co": "6 Ti (4 at 2.41 and 2 at 2.43 Å), 3 Zr (1 at 2.88 and 2 at 3.21 Å) and 2 Co at 3.07 Å", "Zn": "8 Ti at 2.72 Å and 2 Zn at 3.07 Å"}, "shortest_distances_of_other_pairs_Å": {"Zr–Zn": 3.84}, "lowest_mixture_of_other_formulas": [{"formula": "TiCo", "space_group": "Pm-3m", "share_of_atoms": 0.4, "formation_energy_eV_per_atom": -0.408, "structure_is_from": "the Materials Project"}, {"formula": "Ti", "share_of_atoms": 0.3}, {"formula": "ZrZn", "space_group": "Pm-3m", "share_of_atoms": 0.2, "formation_energy_eV_per_atom": -0.322, "structure_is_from": "the Materials Project"}, {"formula": "Zr", "share_of_atoms": 0.1}], "energy_above_that_mixture_meV_per_atom": 50}, "notes_on_the_results": {"notes": ["The formation energy is relative to ω-Zr (lower in r²SCAN than its usual form), ω-Ti (lower in r²SCAN than its usual form), ferromagnetic fcc Co (lower in r²SCAN than its usual form) and hcp Zn.", "The magnetic order is undecided, since the lowest states are too close to rank with confidence. DFT often gives a metal weak moments that the real one lacks, so this one's may not be real."]}, "run_times": {"relaxation_and_ground_state": ["The learned potential PET-OMat, first guess at the structure, which DFT may not use (20 atoms): 12 s on 4 vCPUs (AMD EPYC).", "r²SCAN single point, 2 runs (20 atoms): 33 s (144 k-points, light settings) and 36 s (32 k-points, spin-polarised) on 4 vCPUs.", "r²SCAN single point, 8 runs: from 17 s (20 atoms, 256 k-points) to 64 s (40 atoms, 72 k-points, spin-polarised, light settings) on 16 vCPUs, summing to 5.2 min.", "r²SCAN relaxation (20 atoms, 108 k-points, spin-polarised, 6 steps): 1.9 min on 16 vCPUs (Intel Xeon).", "r²SCAN single point with band energies (20 atoms, 256 k-points, bands at 102 k-points, spin-polarised): 69 s on 16 vCPUs (AMD EPYC).", "Together these used 2.3 vCPU-hours."]}}